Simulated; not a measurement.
{"formula": "SrNiF6", "space_group": "R-3m", "property": "quasiparticle band gap", "method": {"name": "G₀W₀ from r²SCAN, without phonons or spin–orbit coupling, but for the values that name the coupling", "program": "dft", "known_error": "In our tests on nine compounds of Fe, Co, Ni, Ru or Pt without moments, whose gaps are under 3 eV, G₀W₀ from r²SCAN missed the measured gap by 0.25 eV on average, and was usually too wide."}, "notes": ["If the gap lies between d levels of Ni, it is among the least sure in GW, and can change by over 0.5 eV with the functional that GW starts from.", "For the gap with spin–orbit coupling, each band edge is moved as the coupling moves it in r²SCAN.", "Excitons absorb light below this gap: in our calculations on halides by 0.1 eV in a network with a narrow gap, as in PbI₂, and by 0.5 to 2.3 eV where the gap is wide or the complexes are separate, as in NaCl, LiF and Cs₂TiBr₆.", "The DFT code gives the quasiparticle levels, and our own scripts extrapolate them in plane waves and k-points and interpolate them onto a denser mesh of k-points.", "Coordinates of k are in the reciprocal axes of the conventional cell."], "caution": "Some of these results are doubtful; see the notes after them.", "values": {"band_gap_eV": 4.9, "gap_type": "indirect, but nearly direct", "valence_top_at": "zone-boundary point k = (0.5, 0.5, 0)", "conduction_bottom_at": "Γ", "least_direct_gap_eV": 4.95, "least_direct_gap_at": "zone-boundary point k = (0.5, 0.5, 0)", "numerical_error_eV": 0.06, "quasiparticle_weight_at_valence_top": 0.71, "quasiparticle_weight_at_conduction_bottom": 0.72, "gap_between_the_same_states_in_r²SCAN_eV": 2.1, "gap_between_the_same_states_with_bare_exchange_eV": 16.6, "band_gap_with_spin_orbit_eV": 4.9, "least_direct_gap_with_spin_orbit_eV": 4.95}, "structure": {"cell": {"a": 7.106, "c": 6.626}, "sites": [["Sr", "3a", 0, 0, 0], ["Ni", "3b", 0, 0, 0.5], ["F", "18h", 0.115, 0.885, 0.6615]], "relaxed_in": "r²SCAN+U (U = 2.4 eV on Ni)", "starting_structure": "a measured one from the Crystallography Open Database"}, "ground_state": {"method": "r²SCAN+U", "program": "dft", "energy_above_hull_meV_per_atom": 0, "band_gap_eV": 2.27, "magnetic_order": "none"}, "notes_on_the_results": {"notes": ["G₀W₀ starts from r²SCAN without the U, whose gap on this structure is 2.10 eV.", "Other k-points, in another valley or along a flat band, lie so near an edge in energy that whether the gap is direct is too close to tell. Taken at face value, the valence band is 0.03 eV lower at a point near k = (0.33, 0.67, 0.27) than at the zone-boundary point k = (0.5, 0.5, 0), and the conduction band is about as high at a point near k = (0, 0.45, 0.2) as at Γ.", "In r²SCAN+U the valence-band top lies elsewhere, at Γ. G₀W₀ puts the band there 0.35 eV below its own top.", "On 64 k-points, with the screening and the empty bands cut off at 100 eV, G₀W₀'s gap is an unconverged 5.09 eV. Extrapolating the mesh, from 32 and 64 points, changes that by +0.01 eV. Extrapolating the basis, by runs with harder PAW files and cutoffs of up to 400 eV on a coarser mesh, and by a remainder that is fitted to higher cutoffs in small cells, changes it by −0.19 eV. The numerical error is about ±0.06 eV, mostly from the basis.", "G₀W₀ more than doubles r²SCAN's gap, so it depends more than usual on that start. In our tests on 14 such crystals, a start from HSE06 gave 0.1 to 1.3 eV more, with a median of 0.45.", " That shortfall comes from our incomplete basis and not from GW, since with the DFT code's basis correction, which these runs lack, it gives 1.0 eV. From HSE06 it gives 1.4 eV without that correction and 1.9 with it.", "Spin–orbit coupling changes r²SCAN's gap by under 0.02 eV."]}, "run_times": {"this_property": ["G₀W₀@r²SCAN quasiparticle energies with their ground state, 5 runs (8 atoms): from 7 s (2×2×2 k-mesh, 254 bands, 100 eV screening cutoff) to 35 s (2×2×2 k-mesh, 954 bands, 260 eV screening cutoff) on 4 vCPUs (AMD EPYC), summing to 94 s.", "G₀W₀@r²SCAN quasiparticle energies with their ground state (8 atoms, 2×2×2 k-mesh, 1,789 bands, 400 eV screening cutoff): 37 s on 16 vCPUs (AMD EPYC).", "r²SCAN+U single point with band energies (8 atoms, 432 k-points, bands at 13 k-points): 9 s on 4 vCPUs (AMD EPYC).", "r²SCAN single point, 2 runs (8 atoms): 5 s (100 k-points) and 9 s (432 k-points) on 4 vCPUs (AMD EPYC).", "r²SCAN single point with band energies, 2 runs (8 atoms, 100 k-points): 6 s (bands at 30 k-points) and 8 s (bands at 82 k-points) on 4 vCPUs (AMD EPYC).", "r²SCAN+SOC single point with band energies (8 atoms, 100 k-points, with a search for the band edges over many further k-points): 9 s on 16 vCPUs (AMD EPYC).", "Together these used 21 vCPU-minutes."]}}